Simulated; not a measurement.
{"formula": "BaSr2O3", "space_group": "P-3m1", "property": "surface energy and band edges", "of": {"face": "(1 0 -1 0)", "termination": "half a plane of BaO, with SrO at 1.08 Å beneath it as cut"}, "method": {"name": "r²SCAN on a slab, with HSE06 for the band edges that are marked so", "program": "dft", "known_error": "In our tests on ten faces, ionisation energies were on average 0.4 eV off in HSE06 and 0.8 in r²SCAN, and up to 1.1 and 1.7 too low (MgO), and seven faces' affinities 0.3 and 0.4 eV off on average, and up to 0.9 and 1.2; the surface energy is untested."}, "notes": ["The band edges are the crystal's own, and leave out the face's states in the gap.", "The cut leaves half of one plane on each side, and a face that ends in a whole plane can have very different values.", "The cut breaks 14.6 Sr–O (2.61 Å) and 8.7 Ba–O (2.72 Å) bonds per nm², for the two new faces together.", "The slab is bare and stoichiometric. A learned potential (PET-OMat) chose its cut and starting positions, from which r²SCAN relaxed it, with its middle held. A reconstruction may have been missed.", "The remaining notes are on the crystal's structure and ground state.", "The gap in r²SCAN is typically 20 to 30% too narrow, by our tests."], "caution": "Some of these results are doubtful; see the notes after them.", "structure": {"cell": {"a": 3.731, "c": 9.195}, "sites": [["Ba", "1a", 0, 0, 0], ["Sr", "2d", "1/3", "2/3", 0.3404], ["O", "1b", 0, 0, 0.5], ["O", "2d", "1/3", "2/3", 0.8189]], "relaxed_in": "r²SCAN", "starting_structure": "a calculated one from the Open Quantum Materials Database", "slab": {"atoms": 84, "thickness_A": 22.6, "surface_cell": {"a": 7.46, "b": 9.19, "gamma": 90.0}}}, "values": {"surface_energy_J_per_m2": 0.99, "ionisation_energy_eV": 3.78, "electron_affinity_eV": 0.6, "ionisation_energy_hse06_eV": 4.39, "electron_affinity_hse06_eV": 0.23, "gap_at_face_eV": 2.47, "filled_surface_states_above_valence_top_eV": 0.37, "empty_surface_states_below_conduction_bottom_eV": 0.34, "tensile_surface_stress_averaged_over_directions_N_per_m": -0.2, "outer_atoms_move_out_from_slab_middle_A": {"Ba": 0.14, "O": -0.39}}, "ground_state": {"method": "r²SCAN", "program": "dft", "energy_above_hull_meV_per_atom": 20, "magnetic_order": "none"}, "notes_on_the_results": {"notes": ["The lowest of the face's empty states lies only 0.94 eV under the vacuum level, and so may reach well outside the face.", "Another cut of this face gives 1.09 J/m²."]}, "run_times": {"this_property": ["The learned potential PET-OMat, first guess at the structure, which DFT may not use (6 atoms): 8 s on 4 vCPUs (Intel Xeon).", "The learned potential PET-OMat, screening and relaxations of candidate slabs, 3 runs (at most 128 atoms): from 42 s (1 face) to 2.9 min (14 faces) on 16 vCPUs, summing to 4.4 min.", "r²SCAN relaxation in a fixed cell (30 atoms, 10 k-points, cell with vacuum, 4 steps): 29 s on 4 vCPUs (AMD EPYC 9R45).", "r²SCAN relaxation in a fixed cell, 7 runs (cell with vacuum): from 17 s (30 atoms, 10 k-points, 6 steps) to 59 s (84 atoms, 6 k-points, 7 steps) on 16 vCPUs (AMD EPYC), summing to 3.9 min.", "r²SCAN single point, 7 runs: from 5 s (6 atoms, 120 k-points) to 1.8 min (30 atoms, 12 k-points, cell with vacuum) on 4 vCPUs, summing to 3.5 min.", "r²SCAN single point, 8 runs (cell with vacuum): from 15 s (30 atoms, 18 k-points) to 48 s (84 atoms, 9 k-points) on 16 vCPUs (AMD EPYC), summing to 3.9 min.", "r²SCAN single point (60 atoms, 9 k-points, cell with vacuum): 3 s on one H100 GPU.", "r²SCAN single point with band energies, 4 runs (cell with vacuum): from 43 s (42 atoms, 18 k-points, bands at 21 k-points) to 95 s (84 atoms, 9 k-points, bands at 17 k-points) on 16 vCPUs (AMD EPYC), summing to 4.7 min.", "r²SCAN single point with band energies, 2 runs (6 atoms, bands at 1 k-point): 6 s (50 k-points) and 6 s (72 k-points) on 4 vCPUs (AMD EPYC).", "HSE06 single point with band energies (6 atoms, 50 k-points, bands at 1 k-point): 6 s on 16 vCPUs (AMD EPYC).", "HSE06 single point, 4 runs (cell with vacuum): from 8.1 min (30 atoms, 8 k-points) to 1.9 h (60 atoms, 4 k-points) on 16 vCPUs (AMD EPYC), summing to 2.8 h.", "Together these used 50 vCPU-hours and 3 s of an H100.", "These runs were for 4 cuts of its faces together."]}}